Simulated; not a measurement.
{"subject": "A step of wet etching: the Si–O bond of SiF₃–OSiH₃, attacked in water by HF₂⁻, with 2 further water molecules", "context": "The cluster is a free molecule that stands for one site of SiO₂, with no lattice to hold it. The etchant is met in buffered and dilute HF. Clusters and etchants are crossed systematically, so this needn't be a workable etch, and one step's rate isn't a film's etch rate.", "cluster_smiles": "F[Si:1](F)(F)[O:2][SiH3]", "etchant_smiles": "[F-:3].F", "numbered_atoms": "1 is the centre, 2 leaves it, and 3 or an atom like it attacks. Protons on N, O, S and halogens are free to move, so the names are of the starting forms.", "total_charge": -1, "method": {"search": "A learned potential (OrbMol-v2), with a correction for the solvent that we fitted to DFT, searched at random for the complexes, intermediates and saddles, with protons passing directly or by way of the other molecules. It kept only paths on which the named etchant breaks the named bond, though a water may bind the centre too, and which leave the cluster's other bonds whole. So an attack by another of the molecules, on another bond or on a capping group may be faster. Most of that search ran on a quicker network that we taught to copy the potential, which then refined the lowest. All structures are closed shells, so no path by way of radicals, or of the solid's own electrons and holes, was searched.", "structures_and_vibrations": "B3LYP-D4 in PySCF, in a C-PCM continuum of water with SMD's radii (but at least 2 Å for metals), then converged the lowest candidates, followed each saddle downhill to both its ends by relaxations in short steps, and gave the vibrations, by differences of its forces. Its basis is def2-SVP on H to F, and def2-TZVP on heavier atoms without the main groups' f functions, with diffuse functions on N, chalcogens and halogens. Every structure, vibration and energy here is from DFT or beyond. ", "energies": "Final energies are single points by PySCF, in the def2-TZVPD basis with density fitting, in SMD's continuum of water at 25 °C, with SMD18's radii for Br and I and at least 2 Å for each metal. Elements past Kr have def2's scalar-relativistic core potentials, and there is no other relativity, no spin–orbit coupling and no counterpoise correction. The second continuum is C-PCM, with 1.2 times the van der Waals radii (1.32 Å for H, and at least 2.4 Å for metals) and no surface tensions. The values in a vacuum are on the same structures. There most ions with two or more negative charges don't bind their last electrons, which only the basis holds in. CCSD(T) is a composite estimate of its basis limit in a vacuum, with ωB97M-V's solvation energy added: Hartree–Fock in quadruple zeta, MP2's correlation extrapolated from triple and quadruple zeta (both by PySCF), and Psi4's DLPNO-CCSD(T) less its local MP2 in triple zeta, with its normal cut-offs, but for a tight one on pairs and looser ones on triples. The bases are jun-cc-pV(n+d)Z for H, B to F and Al to Cl, cc-pwCVnZ for the d block, and aug-cc-pwCVnZ less its highest diffuse shell for the heavier p block, with core potentials from Cu on. The d block's outer cores and the heavier p block's d shells are correlated, and other cores are frozen. On 14 small reactions of ours, the local approximation was 0.014 eV (0.6% of their mean size) from canonical CCSD(T) on average, and at most 0.04 eV (3%), and bound every complex a little too weakly.", "charges_and_bond_orders": "Charges, Wiberg's bond orders (both in intrinsic atomic orbitals) and frontier levels are ωB97M-V's in SMD. Atoms are numbered by their lines in that point's own structure, and angles are in degrees.", "free_energies": "A free energy adds to each method's energy the zero-point and thermal terms of a rigid rotor and harmonic oscillator, with Grimme's free-rotor entropy for soft modes, at 1 mol/L. Each state is the lowest arrangement that was found for it, with no symmetry number or entropy of conformers, so values are for one bond. Changes of conformer and of hydrogen bonds, the moves of protons away from an intermediate's centre or within the reactants' and products' complexes, and a metal's uptake of water are all taken to be fast.", "barriers_and_rates": "The barrier is the largest rise in free energy along the path, from the separate reactants, their complex, or any intermediate that is reached before that rise's top. B3LYP-D4, with estimated thermal terms, judges which minima off the path are so reached. But where such a minimum seemed deep enough to raise the barrier, and its way in lay within about 30 kJ/mol of that top, ωB97M-V at 25 °C settles it for all methods. Every method's barrier is along the path that is lowest by ωB97M-V, which needn't be its own lowest. Rates are Eyring's, with no tunnelling or recrossing. The continuum is that of pure water at 25 °C at every temperature, which is a rough stand-in for a hot or concentrated bath, and its own entropy is counted in the energy. Bringing molecules together costs a gas's entropy here, so a barrier from the separate reactants probably grows too fast with temperature, by roughly 15 kJ/mol in 100 K, and these rates give no reliable activation energy."}, "known_errors": "These calculations missed their check against measurements, in every method. On 31 measured rates of molecules in water, ωB97M-V's barriers are 13 kJ/mol (17%) off on average, which is over a hundredfold in rate. It orders 49 of 53 clearly different pairs of molecules' rates rightly, but its differences are about as far off as the measured ones are large. Against 19 etch rates of Si, Ge and their compounds, each taken as one site's barrier, it's 27 kJ/mol (30%) off, and orders only 16 of 21 clear pairs rightly, so it doesn't predict selectivities. Its 22 activation energies are 30 kJ/mol (51%) too low on average. No molecule tested an oxidation, fluoride's attack on Si, or any bond of Si or Ge but Si–O, and nothing tested HfO₂, ZrO₂, a low-k film or any III–V compound but AlN. For Si–O bonds, ωB97M-V's barriers are 13 kJ/mol (19%) too high on average for four methylsiloxanes with H₃O⁺ and OH⁻, but 30 (30%) too low against six etch rates of silica. In our own tests, three new searches in place of the one, with an earlier and less thorough way of following them up, moved 102 barriers by 4 kJ/mol (6%) on average, 13 of them by over 10, and by at most 26. Converging and vibrating the structures again in a triple-zeta basis on every atom moved 21 smaller cases' barriers by 1.2 kJ/mol (1.4%) on average, and by at most 4. The forces leave out the grid's response. Adding it, on a finer grid, moved 34 structures' free energies by 0.3 kJ/mol on average (0.4% of a typical barrier), and by at most 3.", "separate_reactants": {"about": "The zero of every level is the cluster alone at 1 mol/L, and the etchant together with its waters at 1 mol/L, each in the continuum. The etchant's waters are arranged as in a further search, for forms with fewer hydrogen bonds, whose softer vibrations lower the free energy. ", "cluster": {"centre": "Si2", "centre's_charge": 2.16, "centre's_neighbours": [{"atoms": "Si2–O5", "group": "O(Si), which leaves", "length_ang": 1.569, "bond_order": 0.81, "charge": -1.02, "hydrogen_bonds_accepted": 0}, {"atoms": "Si2–F1", "group": "F", "length_ang": 1.585, "bond_order": 0.66, "charge": -0.57, "hydrogen_bonds_accepted": 0, "angle_from_the_leaving_atom": 112}, {"atoms": "Si2–F3", "group": "F", "length_ang": 1.586, "bond_order": 0.66, "charge": -0.57, "hydrogen_bonds_accepted": 0, "angle_from_the_leaving_atom": 112}, {"atoms": "Si2–F4", "group": "F", "length_ang": 1.586, "bond_order": 0.66, "charge": -0.57, "hydrogen_bonds_accepted": 0, "angle_from_the_leaving_atom": 112}], "highest_filled_eV": -11.712, "lowest_empty_eV": 0.612}, "etchant_with_its_waters": {"molecules": "HF₂⁻ + 2 H₂O", "highest_filled_eV": -11.267, "imaginary_modes_counted_as_real_per_cm": ["16i", "4i"]}}, "mechanism": "associative: the centre takes a new group, and the bond breaks afterwards", "lowest_path_found": [{"point": "the reactants' complex", "molecules": "Si₂H₃OF₃ + HF₂⁻ + 2 H₂O", "free_energy_at_25_C_kJ_per_mol": {"ωB97M-V": 31.9, "PBE0-D3(BJ)": 37.4, "r²SCAN-D4": 28.3, "LC-ωPBE-D3(BJ)": 38.0, "CCSD(T)": 38.8, "ωB97M-V in C-PCM": 32.9}, "energy_without_thermal_terms_by_ωB97M-V_kJ_per_mol": -26.1, "centre": "Si2", "centre's_charge": 2.11, "centre's_neighbours": [{"atoms": "Si2–O5", "group": "O(Si), which leaves", "length_ang": 1.579, "bond_order": 0.8, "charge": -1.01, "hydrogen_bonds_accepted": 0}, {"atoms": "Si2–F1", "group": "F", "length_ang": 1.588, "bond_order": 0.65, "charge": -0.57, "hydrogen_bonds_accepted": 0, "angle_from_the_leaving_atom": 114}, {"atoms": "Si2–F3", "group": "F", "length_ang": 1.594, "bond_order": 0.64, "charge": -0.58, "hydrogen_bonds_accepted": 0, "angle_from_the_leaving_atom": 108}, {"atoms": "Si2–F4", "group": "F", "length_ang": 1.584, "bond_order": 0.66, "charge": -0.56, "hydrogen_bonds_accepted": 0, "angle_from_the_leaving_atom": 117}], "imaginary_modes_counted_as_real_per_cm": ["1i"]}, {"point": "held point 1", "what": "No lower saddle was found for this part, in which Si2–F7 forms. In its place this is the structure relaxed with Si2–F7 held apart, from which DFT falls to the bonded side when it's let go.", "force_left_on_that_bond_eV_per_ang": 0.11, "free_energy_at_25_C_kJ_per_mol": {"ωB97M-V": 35.6, "PBE0-D3(BJ)": 39.3, "r²SCAN-D4": 30.1, "LC-ωPBE-D3(BJ)": 41.6, "CCSD(T)": 40.6, "ωB97M-V in C-PCM": 38.8}, "energy_without_thermal_terms_by_ωB97M-V_kJ_per_mol": -29.2, "centre": "Si2", "centre's_charge": 2.14, "centre's_neighbours": [{"atoms": "Si2–O5", "group": "O(Si), which leaves", "length_ang": 1.576, "bond_order": 0.81, "charge": -1.02, "hydrogen_bonds_accepted": 0}, {"atoms": "Si2–F1", "group": "F", "length_ang": 1.585, "bond_order": 0.66, "charge": -0.57, "hydrogen_bonds_accepted": 0, "angle_from_the_leaving_atom": 113}, {"atoms": "Si2–F3", "group": "F", "length_ang": 1.588, "bond_order": 0.66, "charge": -0.57, "hydrogen_bonds_accepted": 0, "angle_from_the_leaving_atom": 110}, {"atoms": "Si2–F4", "group": "F", "length_ang": 1.584, "bond_order": 0.66, "charge": -0.56, "hydrogen_bonds_accepted": 0, "angle_from_the_leaving_atom": 113}, {"atoms": "Si2–F7", "group": "F", "length_ang": 3.276, "bond_order": 0, "charge": -0.63, "hydrogen_bonds_accepted": 2, "angle_from_the_leaving_atom": 69}]}, {"point": "intermediate 1", "what": "an adduct", "molecules": "Si₂H₃OF₄⁻ + HF + 2 H₂O", "free_energy_at_25_C_kJ_per_mol": {"ωB97M-V": -10.6, "PBE0-D3(BJ)": -5.7, "r²SCAN-D4": -13.2, "LC-ωPBE-D3(BJ)": -4.4, "CCSD(T)": -5.5, "ωB97M-V in C-PCM": -12.4}, "energy_without_thermal_terms_by_ωB97M-V_kJ_per_mol": -86.5, "centre": "Si2", "centre's_charge": 2.05, "centre's_neighbours": [{"atoms": "Si2–O5", "group": "O(Si), which leaves", "length_ang": 1.663, "bond_order": 0.67, "charge": -1.01, "hydrogen_bonds_accepted": 1}, {"atoms": "Si2–F1", "group": "F", "length_ang": 1.696, "bond_order": 0.52, "charge": -0.63, "hydrogen_bonds_accepted": 0, "angle_from_the_leaving_atom": 92}, {"atoms": "Si2–F3", "group": "F", "length_ang": 1.633, "bond_order": 0.6, "charge": -0.6, "hydrogen_bonds_accepted": 0, "angle_from_the_leaving_atom": 120}, {"atoms": "Si2–F4", "group": "F", "length_ang": 1.634, "bond_order": 0.6, "charge": -0.6, "hydrogen_bonds_accepted": 0, "angle_from_the_leaving_atom": 120}, {"atoms": "Si2–F7", "group": "F", "length_ang": 1.699, "bond_order": 0.51, "charge": -0.62, "hydrogen_bonds_accepted": 1, "angle_from_the_leaving_atom": 91}]}, {"point": "saddle 1", "what": "Between the two ends of its descents, Si2–F8 forms and H14 moves from F8 to O10.", "unstable_mode_per_cm": "104i", "that_mode_mostly_changes": ["Si2–F8", "O10–H14"], "free_energy_at_25_C_kJ_per_mol": {"ωB97M-V": 1.9, "PBE0-D3(BJ)": 14.0, "r²SCAN-D4": -4.3, "LC-ωPBE-D3(BJ)": 13.3, "CCSD(T)": 15.7, "ωB97M-V in C-PCM": 6.9}, "energy_without_thermal_terms_by_ωB97M-V_kJ_per_mol": -74.9, "centre": "Si2", "centre's_charge": 2.0, "centre's_neighbours": [{"atoms": "Si2–O5", "group": "O(Si), which leaves", "length_ang": 1.673, "bond_order": 0.64, "charge": -1.04, "hydrogen_bonds_accepted": 0}, {"atoms": "Si2–F1", "group": "F", "length_ang": 1.673, "bond_order": 0.54, "charge": -0.63, "hydrogen_bonds_accepted": 0, "angle_from_the_leaving_atom": 100}, {"atoms": "Si2–F3", "group": "F", "length_ang": 1.669, "bond_order": 0.54, "charge": -0.63, "hydrogen_bonds_accepted": 0, "angle_from_the_leaving_atom": 100}, {"atoms": "Si2–F4", "group": "F", "length_ang": 1.669, "bond_order": 0.55, "charge": -0.63, "hydrogen_bonds_accepted": 0, "angle_from_the_leaving_atom": 98}, {"atoms": "Si2–F7", "group": "F", "length_ang": 1.706, "bond_order": 0.5, "charge": -0.6, "hydrogen_bonds_accepted": 1, "angle_from_the_leaving_atom": 98}, {"atoms": "Si2–F8", "group": "FH", "length_ang": 2.263, "bond_order": 0.19, "charge": -0.53, "hydrogen_bonds_accepted": 0, "angle_from_the_leaving_atom": 180}], "other_changing_bonds": [{"atoms": "F8–H14", "length_ang": 1.064, "bond_order": 0.49}, {"atoms": "O10–H14", "length_ang": 1.313, "bond_order": 0.33}]}, {"point": "intermediate 2", "what": "an adduct", "molecules": "Si₂H₃OF₅²⁻ + H₃O⁺ + H₂O", "free_energy_at_25_C_kJ_per_mol": {"ωB97M-V": -5.6, "PBE0-D3(BJ)": 7.2, "r²SCAN-D4": -13.5, "LC-ωPBE-D3(BJ)": 3.7, "CCSD(T)": 11.9, "ωB97M-V in C-PCM": 8.1}, "energy_without_thermal_terms_by_ωB97M-V_kJ_per_mol": -91.7, "centre": "Si2", "centre's_charge": 1.98, "centre's_neighbours": [{"atoms": "Si2–O5", "group": "O(Si), which leaves", "length_ang": 1.734, "bond_order": 0.56, "charge": -1.05, "hydrogen_bonds_accepted": 0}, {"atoms": "Si2–F1", "group": "F", "length_ang": 1.707, "bond_order": 0.5, "charge": -0.65, "hydrogen_bonds_accepted": 0, "angle_from_the_leaving_atom": 92}, {"atoms": "Si2–F3", "group": "F", "length_ang": 1.696, "bond_order": 0.51, "charge": -0.65, "hydrogen_bonds_accepted": 0, "angle_from_the_leaving_atom": 93}, {"atoms": "Si2–F4", "group": "F", "length_ang": 1.702, "bond_order": 0.52, "charge": -0.65, "hydrogen_bonds_accepted": 0, "angle_from_the_leaving_atom": 176}, {"atoms": "Si2–F7", "group": "F", "length_ang": 1.737, "bond_order": 0.46, "charge": -0.62, "hydrogen_bonds_accepted": 1, "angle_from_the_leaving_atom": 89}, {"atoms": "Si2–F8", "group": "F", "length_ang": 1.784, "bond_order": 0.42, "charge": -0.59, "hydrogen_bonds_accepted": 1, "angle_from_the_leaving_atom": 89}]}, {"point": "saddle 2", "what": "Between the two ends of its descents, H16 moves from O9 to O10 and H18 moves from O10 to O5.", "unstable_mode_per_cm": "229i", "that_mode_mostly_changes": ["O5–H18"], "free_energy_at_25_C_kJ_per_mol": {"ωB97M-V": -2.3, "PBE0-D3(BJ)": 11.5, "r²SCAN-D4": -9.2, "LC-ωPBE-D3(BJ)": 7.3, "CCSD(T)": 15.5, "ωB97M-V in C-PCM": 10.8}, "energy_without_thermal_terms_by_ωB97M-V_kJ_per_mol": -88.5, "centre": "Si2", "centre's_charge": 1.98, "centre's_neighbours": [{"atoms": "Si2–O5", "group": "O(Si), which leaves", "length_ang": 1.738, "bond_order": 0.56, "charge": -1.04, "hydrogen_bonds_accepted": 1}, {"atoms": "Si2–F1", "group": "F", "length_ang": 1.706, "bond_order": 0.5, "charge": -0.65, "hydrogen_bonds_accepted": 0, "angle_from_the_leaving_atom": 92}, {"atoms": "Si2–F3", "group": "F", "length_ang": 1.698, "bond_order": 0.51, "charge": -0.66, "hydrogen_bonds_accepted": 0, "angle_from_the_leaving_atom": 93}, {"atoms": "Si2–F4", "group": "F", "length_ang": 1.703, "bond_order": 0.51, "charge": -0.65, "hydrogen_bonds_accepted": 0, "angle_from_the_leaving_atom": 176}, {"atoms": "Si2–F7", "group": "F", "length_ang": 1.717, "bond_order": 0.48, "charge": -0.64, "hydrogen_bonds_accepted": 1, "angle_from_the_leaving_atom": 88}, {"atoms": "Si2–F8", "group": "F", "length_ang": 1.796, "bond_order": 0.41, "charge": -0.59, "hydrogen_bonds_accepted": 1, "angle_from_the_leaving_atom": 90}], "other_changing_bonds": [{"atoms": "O5–H18", "length_ang": 2.193, "bond_order": 0}, {"atoms": "O9–H16", "length_ang": 1.063, "bond_order": 0.59}, {"atoms": "O10–H16", "length_ang": 1.438, "bond_order": 0.24}]}, {"point": "intermediate 3", "what": "an adduct", "molecules": "Si₂H₄OF₅⁻ + 2 H₂O", "free_energy_at_25_C_kJ_per_mol": {"ωB97M-V": -36.1, "PBE0-D3(BJ)": -21.6, "r²SCAN-D4": -38.5, "LC-ωPBE-D3(BJ)": -25.5, "CCSD(T)": -25.0, "ωB97M-V in C-PCM": -33.1}, "energy_without_thermal_terms_by_ωB97M-V_kJ_per_mol": -119.5, "centre": "Si2", "centre's_charge": 2.01, "centre's_neighbours": [{"atoms": "Si2–O5", "group": "OH(Si), which leaves", "length_ang": 1.91, "bond_order": 0.38, "charge": -0.84, "hydrogen_bonds_accepted": 0}, {"atoms": "Si2–F1", "group": "F", "length_ang": 1.687, "bond_order": 0.52, "charge": -0.65, "hydrogen_bonds_accepted": 0, "angle_from_the_leaving_atom": 88}, {"atoms": "Si2–F3", "group": "F", "length_ang": 1.681, "bond_order": 0.52, "charge": -0.65, "hydrogen_bonds_accepted": 0, "angle_from_the_leaving_atom": 87}, {"atoms": "Si2–F4", "group": "F", "length_ang": 1.694, "bond_order": 0.5, "charge": -0.63, "hydrogen_bonds_accepted": 0, "angle_from_the_leaving_atom": 85}, {"atoms": "Si2–F7", "group": "F", "length_ang": 1.716, "bond_order": 0.48, "charge": -0.62, "hydrogen_bonds_accepted": 1, "angle_from_the_leaving_atom": 87}, {"atoms": "Si2–F8", "group": "F", "length_ang": 1.676, "bond_order": 0.54, "charge": -0.64, "hydrogen_bonds_accepted": 0, "angle_from_the_leaving_atom": 178}]}, {"point": "saddle 3", "what": "Between the two ends of its descents, Si2–O5 breaks.", "unstable_mode_per_cm": "61i", "that_mode_mostly_changes": ["Si2–O5"], "free_energy_at_25_C_kJ_per_mol": {"ωB97M-V": -16.5, "PBE0-D3(BJ)": -6.1, "r²SCAN-D4": -18.8, "LC-ωPBE-D3(BJ)": -4.5, "CCSD(T)": -12.0, "ωB97M-V in C-PCM": -14.6}, "energy_without_thermal_terms_by_ωB97M-V_kJ_per_mol": -90.7, "centre": "Si2", "centre's_charge": 2.09, "centre's_neighbours": [{"atoms": "Si2–O5", "group": "OH(Si), which leaves", "length_ang": 3.165, "bond_order": 0.03, "charge": -0.93, "hydrogen_bonds_accepted": 0}, {"atoms": "Si2–F1", "group": "F", "length_ang": 1.636, "bond_order": 0.59, "charge": -0.6, "hydrogen_bonds_accepted": 0, "angle_from_the_leaving_atom": 69}, {"atoms": "Si2–F3", "group": "F", "length_ang": 1.671, "bond_order": 0.55, "charge": -0.64, "hydrogen_bonds_accepted": 0, "angle_from_the_leaving_atom": 86}, {"atoms": "Si2–F4", "group": "F", "length_ang": 1.625, "bond_order": 0.6, "charge": -0.6, "hydrogen_bonds_accepted": 0, "angle_from_the_leaving_atom": 180}, {"atoms": "Si2–F7", "group": "F", "length_ang": 1.636, "bond_order": 0.59, "charge": -0.6, "hydrogen_bonds_accepted": 0, "angle_from_the_leaving_atom": 69}, {"atoms": "Si2–F8", "group": "F", "length_ang": 1.696, "bond_order": 0.52, "charge": -0.61, "hydrogen_bonds_accepted": 1, "angle_from_the_leaving_atom": 87}], "other_imaginary_modes_counted_as_real_per_cm": ["13i"]}, {"point": "the products' complex", "molecules": "SiH₂OF₅⁻ + SiH₄O + H₂O", "free_energy_at_25_C_kJ_per_mol": {"ωB97M-V": -37.4, "PBE0-D3(BJ)": -22.8, "r²SCAN-D4": -40.0, "LC-ωPBE-D3(BJ)": -25.8, "CCSD(T)": -27.1, "ωB97M-V in C-PCM": -32.4}, "energy_without_thermal_terms_by_ωB97M-V_kJ_per_mol": -124.4, "centre": "Si2", "centre's_charge": 2.02, "centre's_neighbours": [{"atoms": "Si2–O5", "group": "OH(Si), which leaves", "length_ang": 3.78, "bond_order": 0, "charge": -0.91, "hydrogen_bonds_accepted": 1}, {"atoms": "Si2–F1", "group": "F", "length_ang": 1.683, "bond_order": 0.52, "charge": -0.65, "hydrogen_bonds_accepted": 0}, {"atoms": "Si2–F3", "group": "F", "length_ang": 1.684, "bond_order": 0.51, "charge": -0.63, "hydrogen_bonds_accepted": 0}, {"atoms": "Si2–F4", "group": "F", "length_ang": 1.685, "bond_order": 0.52, "charge": -0.65, "hydrogen_bonds_accepted": 0}, {"atoms": "Si2–F7", "group": "F", "length_ang": 1.725, "bond_order": 0.47, "charge": -0.61, "hydrogen_bonds_accepted": 1}, {"atoms": "Si2–F8", "group": "F", "length_ang": 1.675, "bond_order": 0.54, "charge": -0.64, "hydrogen_bonds_accepted": 0}, {"atoms": "Si2–O9", "group": "OH₂", "length_ang": 1.916, "bond_order": 0.38, "charge": -0.7, "hydrogen_bonds_accepted": 0}]}], "barrier": {"at_25_C_kJ_per_mol": {"ωB97M-V": 35.6, "PBE0-D3(BJ)": 39.3, "r²SCAN-D4": 30.1, "LC-ωPBE-D3(BJ)": 41.6, "CCSD(T)": 40.6, "ωB97M-V in C-PCM": 38.8}, "range_over_the_methods_kJ_per_mol": 11.5, "that_range_as_percent_of_ωB97M-V's_barrier": 32, "by_ωB97M-V_it_runs": "from the separate reactants to held point 1", "its_parts_by_ωB97M-V_kJ_per_mol": {"energy_in_a_vacuum": -50.7, "the_continuum": 21.5, "zero_point_energy": 5.7, "thermal_enthalpy": -1.9, "minus_T_times_entropy": 61.0}, "the_same_rise_by_the_structures'_B3LYP-D4_kJ_per_mol": 39.3}, "rates": [{"celsius": 25, "barrier_by_ωB97M-V_kJ_per_mol": 35.6, "log10_of_the_rate_per_second_with_1_mol_per_L_of_etchant": {"ωB97M-V": 6.6, "PBE0-D3(BJ)": 5.9, "r²SCAN-D4": 7.5, "LC-ωPBE-D3(BJ)": 5.5, "CCSD(T)": 5.7, "ωB97M-V in C-PCM": 6.0}, "log10_of_the_dilute_rate_constant_from_the_separate_reactants_by_ωB97M-V_L_per_mol_s": 6.6}, {"celsius": 80, "barrier_by_ωB97M-V_kJ_per_mol": 46.8, "log10_of_the_rate_per_second_with_1_mol_per_L_of_etchant": {"ωB97M-V": 5.9, "PBE0-D3(BJ)": 5.4, "r²SCAN-D4": 6.8, "LC-ωPBE-D3(BJ)": 5.1, "CCSD(T)": 5.2, "ωB97M-V in C-PCM": 5.5}}], "another_path": {"mechanism": "associative: the centre takes a new group, and the bond breaks afterwards", "points": ["the reactants' complex", {"point": "held point 2", "what": "No lower saddle was found for this part, in which Si2–O10 forms and H18 moves from F7 to F8. In its place this is the structure relaxed with Si2–O10 held apart, from which DFT falls to the bonded side when it's let go.", "force_left_on_that_bond_eV_per_ang": 0.06, "free_energy_at_25_C_kJ_per_mol": {"ωB97M-V": 37.7, "PBE0-D3(BJ)": 41.8, "r²SCAN-D4": 33.8, "LC-ωPBE-D3(BJ)": 42.1, "CCSD(T)": 44.0, "ωB97M-V in C-PCM": 39.5}, "energy_without_thermal_terms_by_ωB97M-V_kJ_per_mol": -23.8, "centre": "Si2", "centre's_charge": 2.12, "centre's_neighbours": [{"atoms": "Si2–O5", "group": "O(Si), which leaves", "length_ang": 1.574, "bond_order": 0.8, "charge": -1.01, "hydrogen_bonds_accepted": 0}, {"atoms": "Si2–F1", "group": "F", "length_ang": 1.59, "bond_order": 0.65, "charge": -0.57, "hydrogen_bonds_accepted": 0, "angle_from_the_leaving_atom": 112}, {"atoms": "Si2–F3", "group": "F", "length_ang": 1.584, "bond_order": 0.66, "charge": -0.56, "hydrogen_bonds_accepted": 0, "angle_from_the_leaving_atom": 115}, {"atoms": "Si2–F4", "group": "F", "length_ang": 1.587, "bond_order": 0.66, "charge": -0.57, "hydrogen_bonds_accepted": 0, "angle_from_the_leaving_atom": 111}, {"atoms": "Si2–O10", "group": "OH₂", "length_ang": 3.368, "bond_order": 0, "charge": -0.83, "hydrogen_bonds_accepted": 0, "angle_from_the_leaving_atom": 71}]}, {"point": "intermediate 4", "what": "an adduct", "molecules": "Si₂H₅O₂F₃ + HF₂⁻ + H₂O", "free_energy_at_25_C_kJ_per_mol": {"ωB97M-V": 11.3, "PBE0-D3(BJ)": 12.1, "r²SCAN-D4": 4.1, "LC-ωPBE-D3(BJ)": 11.1, "CCSD(T)": 20.7, "ωB97M-V in C-PCM": 8.8}, "energy_without_thermal_terms_by_ωB97M-V_kJ_per_mol": -50.9, "centre": "Si2", "centre's_charge": 2.02, "centre's_neighbours": [{"atoms": "Si2–O5", "group": "O(Si), which leaves", "length_ang": 1.65, "bond_order": 0.69, "charge": -1.03, "hydrogen_bonds_accepted": 0}, {"atoms": "Si2–F1", "group": "F", "length_ang": 1.68, "bond_order": 0.52, "charge": -0.64, "hydrogen_bonds_accepted": 0, "angle_from_the_leaving_atom": 92}, {"atoms": "Si2–F3", "group": "F", "length_ang": 1.701, "bond_order": 0.5, "charge": -0.64, "hydrogen_bonds_accepted": 0, "angle_from_the_leaving_atom": 93}, {"atoms": "Si2–F4", "group": "F", "length_ang": 1.637, "bond_order": 0.6, "charge": -0.6, "hydrogen_bonds_accepted": 0, "angle_from_the_leaving_atom": 118}, {"atoms": "Si2–O10", "group": "OH₂", "length_ang": 1.709, "bond_order": 0.59, "charge": -0.76, "hydrogen_bonds_accepted": 0, "angle_from_the_leaving_atom": 121}]}, {"point": "saddle 4", "what": "Between the two ends of its descents, Si2–O9 forms.", "unstable_mode_per_cm": "77i", "that_mode_mostly_changes": ["Si2–O9"], "free_energy_at_25_C_kJ_per_mol": {"ωB97M-V": 30.5, "PBE0-D3(BJ)": 35.0, "r²SCAN-D4": 24.3, "LC-ωPBE-D3(BJ)": 33.8, "CCSD(T)": 41.5, "ωB97M-V in C-PCM": 30.1}, "energy_without_thermal_terms_by_ωB97M-V_kJ_per_mol": -37.2, "centre": "Si2", "centre's_charge": 2.02, "centre's_neighbours": [{"atoms": "Si2–O5", "group": "O(Si), which leaves", "length_ang": 1.635, "bond_order": 0.7, "charge": -1.03, "hydrogen_bonds_accepted": 0}, {"atoms": "Si2–F1", "group": "F", "length_ang": 1.659, "bond_order": 0.57, "charge": -0.62, "hydrogen_bonds_accepted": 0, "angle_from_the_leaving_atom": 99}, {"atoms": "Si2–F3", "group": "F", "length_ang": 1.641, "bond_order": 0.58, "charge": -0.6, "hydrogen_bonds_accepted": 0, "angle_from_the_leaving_atom": 109}, {"atoms": "Si2–F4", "group": "F", "length_ang": 1.635, "bond_order": 0.59, "charge": -0.6, "hydrogen_bonds_accepted": 0, "angle_from_the_leaving_atom": 110}, {"atoms": "Si2–O9", "group": "OH₂", "length_ang": 3.16, "bond_order": 0.04, "charge": -0.81, "hydrogen_bonds_accepted": 0, "angle_from_the_leaving_atom": 178}, {"atoms": "Si2–O10", "group": "OH₂", "length_ang": 1.852, "bond_order": 0.44, "charge": -0.72, "hydrogen_bonds_accepted": 0, "angle_from_the_leaving_atom": 96}]}, {"point": "intermediate 5", "what": "an adduct", "molecules": "Si₂H₇O₃F₃ + HF₂⁻", "free_energy_at_25_C_kJ_per_mol": {"ωB97M-V": 16.9, "PBE0-D3(BJ)": 25.0, "r²SCAN-D4": 10.4, "LC-ωPBE-D3(BJ)": 20.4, "CCSD(T)": 32.8, "ωB97M-V in C-PCM": 17.0}, "energy_without_thermal_terms_by_ωB97M-V_kJ_per_mol": -64.3, "centre": "Si2", "centre's_charge": 1.96, "centre's_neighbours": [{"atoms": "Si2–O5", "group": "O(Si), which leaves", "length_ang": 1.7, "bond_order": 0.6, "charge": -1.05, "hydrogen_bonds_accepted": 0}, {"atoms": "Si2–F1", "group": "F", "length_ang": 1.676, "bond_order": 0.53, "charge": -0.63, "hydrogen_bonds_accepted": 0, "angle_from_the_leaving_atom": 95}, {"atoms": "Si2–F3", "group": "F", "length_ang": 1.671, "bond_order": 0.54, "charge": -0.63, "hydrogen_bonds_accepted": 0, "angle_from_the_leaving_atom": 96}, {"atoms": "Si2–F4", "group": "F", "length_ang": 1.671, "bond_order": 0.53, "charge": -0.63, "hydrogen_bonds_accepted": 0, "angle_from_the_leaving_atom": 168}, {"atoms": "Si2–O9", "group": "OH₂", "length_ang": 1.932, "bond_order": 0.37, "charge": -0.69, "hydrogen_bonds_accepted": 0, "angle_from_the_leaving_atom": 87}, {"atoms": "Si2–O10", "group": "OH₂", "length_ang": 1.899, "bond_order": 0.4, "charge": -0.69, "hydrogen_bonds_accepted": 0, "angle_from_the_leaving_atom": 86}]}, {"point": "saddle 5", "what": "Between the two ends of its descents, Si2–O9 breaks and H14 moves from O10 to F8.", "unstable_mode_per_cm": "88i", "that_mode_mostly_changes": ["Si2–O9"], "free_energy_at_25_C_kJ_per_mol": {"ωB97M-V": 29.6, "PBE0-D3(BJ)": 34.7, "r²SCAN-D4": 22.5, "LC-ωPBE-D3(BJ)": 33.5, "CCSD(T)": 41.1, "ωB97M-V in C-PCM": 29.5}, "energy_without_thermal_terms_by_ωB97M-V_kJ_per_mol": -37.8, "centre": "Si2", "centre's_charge": 2.01, "centre's_neighbours": [{"atoms": "Si2–O5", "group": "O(Si), which leaves", "length_ang": 1.643, "bond_order": 0.69, "charge": -1.03, "hydrogen_bonds_accepted": 0}, {"atoms": "Si2–F1", "group": "F", "length_ang": 1.649, "bond_order": 0.58, "charge": -0.6, "hydrogen_bonds_accepted": 0, "angle_from_the_leaving_atom": 108}, {"atoms": "Si2–F3", "group": "F", "length_ang": 1.669, "bond_order": 0.54, "charge": -0.63, "hydrogen_bonds_accepted": 0, "angle_from_the_leaving_atom": 98}, {"atoms": "Si2–F4", "group": "F", "length_ang": 1.671, "bond_order": 0.54, "charge": -0.63, "hydrogen_bonds_accepted": 0, "angle_from_the_leaving_atom": 99}, {"atoms": "Si2–O9", "group": "OH₂", "length_ang": 3.034, "bond_order": 0.05, "charge": -0.81, "hydrogen_bonds_accepted": 0, "angle_from_the_leaving_atom": 177}, {"atoms": "Si2–O10", "group": "OH₂", "length_ang": 1.765, "bond_order": 0.52, "charge": -0.73, "hydrogen_bonds_accepted": 0, "angle_from_the_leaving_atom": 108}], "other_changing_bonds": [{"atoms": "F8–H14", "length_ang": 1.246, "bond_order": 0.31}, {"atoms": "O10–H14", "length_ang": 1.115, "bond_order": 0.5}]}, {"point": "intermediate 6", "what": "an adduct", "molecules": "Si₂H₄O₂F₃⁻ + 2 HF + H₂O", "free_energy_at_25_C_kJ_per_mol": {"ωB97M-V": 10.0, "PBE0-D3(BJ)": 12.1, "r²SCAN-D4": 6.8, "LC-ωPBE-D3(BJ)": 13.5, "CCSD(T)": 17.1, "ωB97M-V in C-PCM": 7.0}, "energy_without_thermal_terms_by_ωB97M-V_kJ_per_mol": -63.5, "centre": "Si2", "centre's_charge": 2.01, "centre's_neighbours": [{"atoms": "Si2–O5", "group": "O(Si), which leaves", "length_ang": 1.65, "bond_order": 0.69, "charge": -1.03, "hydrogen_bonds_accepted": 0}, {"atoms": "Si2–F1", "group": "F", "length_ang": 1.636, "bond_order": 0.6, "charge": -0.6, "hydrogen_bonds_accepted": 0, "angle_from_the_leaving_atom": 118}, {"atoms": "Si2–F3", "group": "F", "length_ang": 1.692, "bond_order": 0.52, "charge": -0.65, "hydrogen_bonds_accepted": 0, "angle_from_the_leaving_atom": 92}, {"atoms": "Si2–F4", "group": "F", "length_ang": 1.723, "bond_order": 0.47, "charge": -0.61, "hydrogen_bonds_accepted": 1, "angle_from_the_leaving_atom": 92}, {"atoms": "Si2–O9", "group": "OH", "length_ang": 1.69, "bond_order": 0.65, "charge": -0.83, "hydrogen_bonds_accepted": 1, "angle_from_the_leaving_atom": 122}]}, {"point": "saddle 6", "what": "Between the two ends of its descents, Si2–F8 forms, H14 moves from O10 to F7, H15 moves from F7 to O9 and H18 moves from F8 to O10.", "unstable_mode_per_cm": "214i", "that_mode_mostly_changes": ["O10–H18", "O9–H15", "F7–H15", "Si2–F8", "F8–H18"], "free_energy_at_25_C_kJ_per_mol": {"ωB97M-V": 30.2, "PBE0-D3(BJ)": 36.7, "r²SCAN-D4": 17.9, "LC-ωPBE-D3(BJ)": 35.1, "CCSD(T)": 49.5, "ωB97M-V in C-PCM": 32.5}, "energy_without_thermal_terms_by_ωB97M-V_kJ_per_mol": -41.9, "centre": "Si2", "centre's_charge": 1.98, "centre's_neighbours": [{"atoms": "Si2–O5", "group": "O(Si), which leaves", "length_ang": 1.681, "bond_order": 0.63, "charge": -1.04, "hydrogen_bonds_accepted": 0}, {"atoms": "Si2–F1", "group": "F", "length_ang": 1.67, "bond_order": 0.53, "charge": -0.63, "hydrogen_bonds_accepted": 0, "angle_from_the_leaving_atom": 98}, {"atoms": "Si2–F3", "group": "F", "length_ang": 1.667, "bond_order": 0.55, "charge": -0.63, "hydrogen_bonds_accepted": 0, "angle_from_the_leaving_atom": 97}, {"atoms": "Si2–F4", "group": "F", "length_ang": 1.675, "bond_order": 0.53, "charge": -0.64, "hydrogen_bonds_accepted": 0, "angle_from_the_leaving_atom": 98}, {"atoms": "Si2–F8", "group": "FH", "length_ang": 2.183, "bond_order": 0.22, "charge": -0.53, "hydrogen_bonds_accepted": 0, "angle_from_the_leaving_atom": 179}, {"atoms": "Si2–O9", "group": "OH₂", "length_ang": 1.788, "bond_order": 0.5, "charge": -0.77, "hydrogen_bonds_accepted": 0, "angle_from_the_leaving_atom": 97}], "other_changing_bonds": [{"atoms": "F7–H15", "length_ang": 1.138, "bond_order": 0.41}, {"atoms": "F8–H18", "length_ang": 1.096, "bond_order": 0.45}, {"atoms": "O9–H15", "length_ang": 1.208, "bond_order": 0.41}, {"atoms": "O10–H18", "length_ang": 1.265, "bond_order": 0.37}]}, {"point": "intermediate 7", "what": "an adduct", "molecules": "Si₂H₅O₂F₄⁻ + HF + H₂O", "free_energy_at_25_C_kJ_per_mol": {"ωB97M-V": -12.9, "PBE0-D3(BJ)": -0.4, "r²SCAN-D4": -16.7, "LC-ωPBE-D3(BJ)": -4.6, "CCSD(T)": -0.5, "ωB97M-V in C-PCM": -11.7}, "energy_without_thermal_terms_by_ωB97M-V_kJ_per_mol": -98.1, "centre": "Si2", "centre's_charge": 1.98, "centre's_neighbours": [{"atoms": "Si2–O5", "group": "O(Si), which leaves", "length_ang": 1.771, "bond_order": 0.51, "charge": -0.97, "hydrogen_bonds_accepted": 1}, {"atoms": "Si2–F1", "group": "F", "length_ang": 1.689, "bond_order": 0.53, "charge": -0.64, "hydrogen_bonds_accepted": 0, "angle_from_the_leaving_atom": 172}, {"atoms": "Si2–F3", "group": "F", "length_ang": 1.677, "bond_order": 0.54, "charge": -0.64, "hydrogen_bonds_accepted": 0, "angle_from_the_leaving_atom": 94}, {"atoms": "Si2–F4", "group": "F", "length_ang": 1.683, "bond_order": 0.52, "charge": -0.65, "hydrogen_bonds_accepted": 0, "angle_from_the_leaving_atom": 89}, {"atoms": "Si2–F7", "group": "F", "length_ang": 1.697, "bond_order": 0.5, "charge": -0.63, "hydrogen_bonds_accepted": 0, "angle_from_the_leaving_atom": 89}, {"atoms": "Si2–O9", "group": "OH₂", "length_ang": 1.936, "bond_order": 0.37, "charge": -0.7, "hydrogen_bonds_accepted": 0, "angle_from_the_leaving_atom": 86}]}, {"point": "saddle 7", "what": "Between the two ends of its descents, Si2–O9 breaks.", "unstable_mode_per_cm": "93i", "that_mode_mostly_changes": ["Si2–O9"], "free_energy_at_25_C_kJ_per_mol": {"ωB97M-V": 2.7, "PBE0-D3(BJ)": 12.6, "r²SCAN-D4": -0.4, "LC-ωPBE-D3(BJ)": 12.1, "CCSD(T)": 11.7, "ωB97M-V in C-PCM": 3.4}, "energy_without_thermal_terms_by_ωB97M-V_kJ_per_mol": -72.3, "centre": "Si2", "centre's_charge": 2.03, "centre's_neighbours": [{"atoms": "Si2–O5", "group": "O(Si), which leaves", "length_ang": 1.689, "bond_order": 0.63, "charge": -1.0, "hydrogen_bonds_accepted": 1}, {"atoms": "Si2–F1", "group": "F", "length_ang": 1.652, "bond_order": 0.58, "charge": -0.61, "hydrogen_bonds_accepted": 0, "angle_from_the_leaving_atom": 147}, {"atoms": "Si2–F3", "group": "F", "length_ang": 1.633, "bond_order": 0.58, "charge": -0.61, "hydrogen_bonds_accepted": 0, "angle_from_the_leaving_atom": 108}, {"atoms": "Si2–F4", "group": "F", "length_ang": 1.676, "bond_order": 0.54, "charge": -0.64, "hydrogen_bonds_accepted": 0, "angle_from_the_leaving_atom": 89}, {"atoms": "Si2–F7", "group": "F", "length_ang": 1.693, "bond_order": 0.52, "charge": -0.63, "hydrogen_bonds_accepted": 0, "angle_from_the_leaving_atom": 89}, {"atoms": "Si2–O9", "group": "OH₂", "length_ang": 2.922, "bond_order": 0.06, "charge": -0.8, "hydrogen_bonds_accepted": 0, "angle_from_the_leaving_atom": 76}]}, "intermediate 1", "saddle 1", "intermediate 2", "saddle 2", "intermediate 3", "saddle 3", "the products' complex"], "barrier_at_25_C_kJ_per_mol": {"ωB97M-V": 37.7, "PBE0-D3(BJ)": 41.8, "r²SCAN-D4": 33.8, "LC-ωPBE-D3(BJ)": 42.1, "CCSD(T)": 49.5, "ωB97M-V in C-PCM": 39.5}}, "net_reaction": {"about": "That bond's reaction with the neutral reagent, between separate molecules in the continuum with no explicit water, each at 1 mol/L but for water, which is pure. Against eight measured equilibria, ωB97M-V's net reactions are 28 kJ/mol (109%) too favourable for the four in which HF replaces a borate's OH, and 6 (47%) off on average for the rest. Against the NBS tables (Wagman et al., J. Phys. Chem. Ref. Data 11, Suppl. 2, 1982), ωB97M-V in SMD hydrates a lone HF 14 kJ/mol (43%) too weakly, and a water 4 kJ/mol (16%) too strongly, which by itself makes the side with HF too high.", "smiles": "F + F[Si](F)(F)O[SiH3] >> F[Si](F)(F)F + O[SiH3]", "free_energy_at_25_C_kJ_per_mol": {"ωB97M-V": -10.3, "PBE0-D3(BJ)": -9.0, "r²SCAN-D4": -14.7, "LC-ωPBE-D3(BJ)": -5.9, "CCSD(T)": -10.4, "ωB97M-V in C-PCM": -7.1}, "energy_without_thermal_terms_by_ωB97M-V_kJ_per_mol": -5.2}, "other_saddles_or_held_points": {"about": "These are the structures' own B3LYP-D4 energies, with no thermal terms, above the reactants' complex. None is on the paths above.", "list": [{"between": ["intermediate 7", "an adduct"], "is_a_saddle": true, "energy_kJ_per_mol": -40.7, "changing_bonds_ang": ["O–H 1.19", "F–H 1.44", "F–H 1.36", "O–H 1.03", "O–H 1.23", "O–H 1.06"]}, {"between": ["intermediate 3", "intermediate 1"], "is_a_saddle": true, "energy_kJ_per_mol": -35.6, "changing_bonds_ang": ["Si–F 2.48", "F–H 1.02", "O–H 1.39"]}, {"between": ["the products' complex", "an adduct"], "is_a_saddle": true, "energy_kJ_per_mol": -24.6, "changing_bonds_ang": ["Si–O 3.01"]}, {"between": ["the products' complex", "intermediate 7"], "is_a_saddle": true, "energy_kJ_per_mol": -15.5, "changing_bonds_ang": ["Si–O 2.75", "F–H 1.03", "O–H 1.37"]}, {"between": ["intermediate 7", "intermediate 4"], "is_a_saddle": true, "energy_kJ_per_mol": -4.0, "changing_bonds_ang": ["Si–F 2.98", "F–H 1.26", "F–H 1.05"]}, {"between": ["the reactants' complex", "intermediate 6"], "is_a_saddle": false, "energy_kJ_per_mol": 15.7, "changing_bonds_ang": ["Si–O 3.37"]}]}, "starts_in_the_search": 9190, "doubts": ["Some of these results are doubtful; see the notes after them."], "series": ["Si–OSiH₃, with OH or F on the centre, in which what changes is the number of F groups on the centre", "Si–OSiH₃, with F or OSiH₃ on the centre, in which what changes is the number of OSiH₃ groups on the centre", "SiF₃ bound to another Si through O, in which what changes is the group that leaves", "Si–OSiH₃, with F or CH₃ on the centre, in which what changes is the number of CH₃ groups on the centre", "SiF₃ bound to SiH₃ through a bridge, in which what changes is the bridge", "SiF₃–OSiH₃ with each etchant"], "structures_ang": {"the separate cluster": ["F -0.840 -1.371 2.127", "Si -1.008 -0.107 1.184", "F -0.867 1.173 2.108", "F -2.503 -0.129 0.655", "O 0.038 -0.112 0.014", "Si 1.081 0.096 -1.262", "H 1.416 1.532 -1.351", "H 0.395 -0.367 -2.486", "H 2.287 -0.714 -0.989"], "the reactants' complex": ["F -0.633 -2.769 1.112", "Si -1.059 -1.258 0.874", "F -2.587 -1.211 1.329", "F -0.304 -0.353 1.932", "O -0.979 -0.800 -0.635", "Si -0.158 -0.633 -2.071", "F 2.406 1.264 0.609", "F 0.607 2.645 0.352", "O 1.772 -1.308 0.344", "O -1.987 2.074 0.738", "H 0.801 0.485 -1.972", "H 0.527 -1.900 -2.403", "H -1.188 -0.332 -3.089", "H 1.498 1.952 0.480", "H 2.340 -1.700 -0.334", "H 2.066 -0.368 0.417", "H -2.100 1.957 1.692", "H -1.025 2.254 0.624"], "held point 1": ["F 0.147 -2.419 -1.250", "Si 1.357 -1.518 -0.763", "F 2.671 -2.377 -1.006", "F 1.231 -1.360 0.808", "O 1.457 -0.143 -1.527", "Si 0.825 1.179 -2.322", "F -1.334 0.295 -0.307", "F -2.317 -1.398 0.882", "O -1.102 -0.566 3.238", "O 0.002 1.508 1.649", "H 0.561 2.255 -1.349", "H 1.874 1.605 -3.275", "H -0.392 0.779 -3.055", "H -1.853 -0.594 0.292", "H -0.662 0.209 2.827", "H -1.582 -0.965 2.484", "H -0.396 2.379 1.798", "H -0.487 1.131 0.876"], "intermediate 1": ["F 3.052 -0.203 -0.744", "Si 1.476 -0.814 -0.890", "F 1.672 -0.895 -2.509", "F 1.902 -2.093 0.033", "O 0.827 0.547 -0.188", "Si 1.530 1.981 0.287", "F -0.070 -1.495 -1.072", "F -3.414 1.453 -0.720", "O -1.940 -2.276 0.786", "O -1.791 0.462 0.800", "H 0.415 2.832 0.761", "H 2.489 1.763 1.394", "H 2.204 2.638 -0.855", "H -2.738 1.032 -0.102", "H -1.208 -2.211 0.139", "H -1.551 -2.707 1.563", "H -1.965 -0.505 0.915", "H -0.891 0.491 0.402"], "saddle 1": ["F -0.451 1.234 0.562", "Si -1.125 -0.295 0.633", "F -1.380 -1.883 1.080", "F -2.082 0.203 1.906", "O -2.265 -0.156 -0.585", "Si -2.283 -0.352 -2.207", "F 0.171 -0.838 -0.335", "F 0.422 -0.495 2.272", "O 2.452 0.602 -0.693", "O 2.453 0.697 1.956", "H -3.642 -0.009 -2.695", "H -1.299 0.540 -2.877", "H -1.980 -1.755 -2.593", "H 1.319 0.061 2.143", "H 1.624 0.074 -0.704", "H 3.129 0.023 -1.075", "H 2.568 0.733 0.960", "H 2.369 1.618 2.253"], "intermediate 2": ["F -0.676 2.606 0.424", "Si -1.160 1.179 -0.378", "F -1.210 1.967 -1.878", "F -2.791 1.574 -0.097", "O 0.483 0.669 -0.598", "Si 1.901 1.288 -0.106", "F -1.691 -0.304 -1.111", "F -1.186 0.346 1.200", "O 0.227 -1.684 1.479", "O -0.307 -2.528 -0.783", "H 2.983 0.360 -0.535", "H 1.994 1.429 1.373", "H 2.194 2.620 -0.705", "H -0.336 -0.828 1.440", "H -0.145 -2.257 2.174", "H 0.061 -2.146 0.523", "H 0.470 -2.571 -1.364", "H -0.808 -1.718 -1.059"], "saddle 2": ["F -0.791 2.629 0.142", "Si -1.266 1.107 -0.466", "F -1.430 1.722 -2.040", "F -2.894 1.483 -0.132", "O 0.385 0.632 -0.730", "Si 1.810 1.224 -0.227", "F -1.750 -0.458 -0.981", "F -1.171 0.469 1.210", "O -0.085 -1.706 1.695", "O 0.294 -2.326 -0.687", "H 2.873 0.250 -0.597", "H 1.874 1.418 1.248", "H 2.156 2.525 -0.867", "H -0.556 -0.803 1.548", "H -0.719 -2.312 2.120", "H 0.125 -2.069 0.718", "H 1.235 -2.298 -0.926", "H -0.090 -1.487 -1.028"], "intermediate 3": ["F 0.472 0.158 2.781", "Si -0.529 0.639 1.512", "F 0.634 1.729 0.977", "F -1.616 -0.602 1.897", "O 0.330 -0.666 0.414", "Si 0.004 -2.323 0.402", "F -1.497 1.034 0.151", "F -1.324 1.770 2.460", "O 1.620 0.189 -1.605", "O -0.391 1.902 -2.172", "H 1.024 -2.900 -0.502", "H 0.161 -2.860 1.766", "H -1.347 -2.592 -0.133", "H -0.877 1.637 -1.360", "H 0.903 -0.297 -0.365", "H 2.422 0.685 -1.377", "H 0.971 0.864 -1.937", "H -0.961 1.634 -2.909"], "saddle 3": ["F 1.514 -1.776 0.832", "Si 1.026 -1.886 -0.726", "F 0.182 -3.276 -0.344", "F 2.131 -2.663 -1.629", "O -1.124 -0.389 1.049", "Si -0.394 0.161 2.422", "F -0.237 -1.390 -1.640", "F 1.743 -0.373 -0.996", "O -1.890 1.545 -0.653", "O 0.539 1.953 -1.834", "H 0.870 0.886 2.135", "H -1.291 1.094 3.158", "H -0.118 -1.014 3.278", "H 1.019 1.149 -1.547", "H -1.440 0.293 0.396", "H -2.507 1.251 -1.341", "H -1.044 1.744 -1.130", "H 1.021 2.691 -1.430"], "the products' complex": ["F 2.781 -0.688 1.559", "Si 1.485 -1.199 0.615", "F 0.503 0.006 1.264", "F 2.489 -2.262 -0.224", "O -1.866 0.029 -0.630", "Si -2.545 0.586 0.781", "F 0.193 -1.630 -0.442", "F 1.008 -2.351 1.733", "O 2.003 0.115 -0.680", "O 0.147 1.607 -1.735", "H -3.942 0.955 0.449", "H -1.846 1.794 1.281", "H -2.538 -0.467 1.824", "H 0.143 2.493 -1.338", "H -1.134 -0.628 -0.536", "H 1.282 0.706 -1.083", "H 2.522 -0.248 -1.416", "H -0.684 1.180 -1.423"], "held point 2": ["F 2.741 -0.892 -0.942", "Si 1.197 -1.237 -0.781", "F 0.999 -1.647 0.736", "F 0.978 -2.548 -1.649", "O 0.278 -0.064 -1.286", "Si -0.297 1.485 -1.454", "F -0.385 0.823 2.642", "F -2.091 -0.396 1.739", "O -1.894 -2.112 -0.306", "O 1.727 1.480 1.137", "H -1.274 1.442 -2.563", "H 0.825 2.384 -1.795", "H -0.960 1.901 -0.203", "H 0.963 1.223 1.705", "H -2.101 -1.603 -1.103", "H -1.956 -1.457 0.428", "H 2.481 1.005 1.514", "H -1.232 0.212 2.182"], "intermediate 4": ["F -0.993 1.754 -0.833", "Si -0.263 1.008 0.483", "F 0.619 0.266 1.734", "F 0.109 2.473 1.112", "O -1.677 0.296 0.950", "Si -2.127 -0.727 2.165", "F -0.720 1.624 -4.284", "F 0.804 0.350 -2.972", "O 2.721 -1.350 0.102", "O 0.798 0.247 -0.619", "H -1.408 -2.020 2.068", "H -1.876 -0.121 3.495", "H -3.581 -0.966 2.006", "H -0.092 1.098 -3.722", "H 2.865 -2.039 -0.567", "H 2.523 -1.835 0.920", "H 1.527 -0.379 -0.299", "H 0.770 0.322 -1.737"], "saddle 4": ["F -1.664 -0.969 -1.965", "Si -0.519 -0.223 -1.024", "F 0.630 -1.245 -1.598", "F -1.588 -0.104 0.208", "O -0.430 1.200 -1.824", "Si 0.317 2.663 -1.689", "F -0.604 -1.800 3.136", "F 0.324 0.272 2.637", "O -0.579 -2.938 0.591", "O 0.740 0.216 0.261", "H -0.147 3.498 -2.821", "H 1.790 2.504 -1.762", "H -0.044 3.318 -0.409", "H 1.651 -0.088 0.120", "H 0.354 -3.118 0.401", "H -0.576 -2.575 1.500", "H 0.541 0.257 1.300", "H -0.196 -0.868 2.940"], "intermediate 5": ["F -1.568 -0.484 -1.571", "Si -0.874 0.237 -0.227", "F -1.777 1.635 -0.374", "F -1.971 -0.460 0.824", "O 0.489 0.823 -1.057", "Si 0.849 1.069 -2.632", "F 0.040 -2.456 2.401", "F -0.091 -0.437 3.461", "O 0.135 -1.385 0.063", "O -0.065 0.945 1.338", "H 1.044 -0.214 -3.357", "H 2.117 1.839 -2.693", "H -0.211 1.844 -3.329", "H -0.086 0.428 2.208", "H 1.074 -1.310 -0.175", "H 0.082 -1.854 0.951", "H 0.840 1.268 1.196", "H -0.027 -1.487 2.974"], "saddle 5": ["F -1.041 -0.996 -1.736", "Si 0.163 -0.212 -0.927", "F 1.274 -1.244 -1.623", "F -0.984 0.440 0.099", "O 0.550 1.142 -1.773", "Si 0.100 2.724 -1.806", "F -1.146 -1.597 3.076", "F 0.534 0.023 2.749", "O -0.649 -2.741 0.539", "O 1.198 -0.260 0.502", "H -1.343 2.854 -2.125", "H 0.898 3.391 -2.861", "H 0.370 3.373 -0.500", "H 0.878 -0.104 1.558", "H -1.450 -2.710 -0.004", "H -0.927 -2.402 1.411", "H 2.008 -0.794 0.450", "H -0.434 -0.887 2.970"], "intermediate 6": ["F -0.265 3.006 -0.762", "Si -0.870 1.622 -0.132", "F -2.318 2.420 0.230", "F 0.657 0.880 -0.422", "O -1.636 0.573 -1.149", "Si -1.194 -0.695 -2.107", "F 0.999 0.098 2.866", "F 1.770 -3.388 0.110", "O -0.653 1.277 1.508", "O 2.223 -1.046 0.662", "H -0.590 -1.785 -1.304", "H -0.234 -0.263 -3.152", "H -2.428 -1.194 -2.757", "H 1.955 -0.827 1.577", "H 0.336 0.582 2.292", "H -1.374 1.588 2.079", "H 1.690 -0.420 0.126", "H 1.933 -2.428 0.337"], "saddle 6": ["F -1.064 -0.686 -0.863", "Si -0.996 0.288 0.492", "F -2.593 -0.043 0.838", "F -0.759 0.841 2.055", "O -1.250 1.771 -0.258", "Si -0.289 2.845 -1.028", "F 2.036 -1.341 -0.877", "F -0.704 -1.636 1.479", "O 0.783 0.244 0.314", "O 0.712 -3.166 0.372", "H 0.391 2.236 -2.201", "H 0.751 3.405 -0.125", "H -1.145 3.959 -1.505", "H 1.291 -2.581 -0.199", "H 1.425 -0.556 -0.322", "H 1.274 0.514 1.104", "H 0.206 -3.731 -0.236", "H -0.069 -2.362 0.959"], "intermediate 7": ["F -1.707 0.004 2.552", "Si -0.428 -0.269 1.483", "F 0.578 -0.886 2.674", "F 0.130 1.302 1.710", "O 0.755 -0.482 0.183", "Si 1.002 -1.856 -0.716", "F -1.058 -1.804 1.127", "F 1.979 1.434 -0.646", "O -1.613 0.422 0.117", "O -0.542 2.217 -1.464", "H -0.167 -2.186 -1.563", "H 1.352 -3.016 0.135", "H 2.154 -1.549 -1.601", "H 0.418 2.085 -1.320", "H -2.427 0.803 0.486", "H -1.220 1.113 -0.509", "H 1.483 0.640 -0.244", "H -0.689 2.029 -2.404"], "saddle 7": ["F -2.657 -0.179 1.131", "Si -1.232 -0.939 0.786", "F -1.273 -2.337 1.630", "F -0.516 -0.045 2.010", "O 0.227 -0.886 -0.064", "Si 0.608 -1.453 -1.576", "F -1.988 -1.585 -0.584", "F 1.103 2.840 0.058", "O -1.350 1.623 -0.614", "O 2.132 0.797 0.843", "H -0.130 -0.734 -2.639", "H 0.359 -2.910 -1.687", "H 2.059 -1.198 -1.743", "H 1.561 2.001 0.414", "H -0.533 2.104 -0.379", "H -2.026 1.989 -0.026", "H 1.439 0.117 0.631", "H 2.219 0.795 1.810"]}, "notes_on_the_results": {"doubts": ["The highest point of the climb is held point 1, and no saddle, so the barrier is only a rough one."]}, "run_times": ["search by a learned potential (OrbMol-v2) plus a model of solvation, 2 runs (9 to 18 atoms): 158 to 1,152 s each on 16 vCPUs (AMD EPYC).", "convergence of saddles, with the descents to their ends, by B3LYP-D4 in C-PCM water, in PySCF, 16 runs (18 atoms): 158 to 775 s each on 8 vCPUs (AMD EPYC, Intel Xeon).", "relaxation of the lowest candidates by B3LYP-D4 in C-PCM water, in PySCF, 10 runs (18 atoms): 175 to 352 s each on 8 vCPUs (AMD EPYC, Intel Xeon).", "vibrations by B3LYP-D4 in C-PCM water, in PySCF, 19 runs (18 atoms): 228 to 513 s each on 16 vCPUs (AMD EPYC, Intel Xeon).", "def2-TZVPD single points in PySCF, in four functionals in SMD water, and in ωB97M-V also in C-PCM and a vacuum, 29 runs (2 to 18 atoms): 11 to 562 s each on 4 vCPUs (AMD EPYC, Intel Xeon).", "search by a learned potential (OrbMol-v2) plus a model of solvation, 4 runs (2 to 9 atoms): 11 to 175 s each on 4 vCPUs (AMD EPYC, Intel Xeon).", "relaxation of the lowest candidates by B3LYP-D4 in C-PCM water, in PySCF, 5 runs (2 to 9 atoms): 12 to 142 s each on 4 vCPUs (AMD EPYC, Intel Xeon).", "vibrations by B3LYP-D4 in C-PCM water, in PySCF, 5 runs (2 to 9 atoms): 7 to 130 s each on 4 vCPUs (AMD EPYC)."]}